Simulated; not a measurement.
{"formula": "CuNbSe2", "space_group": "P2_1/m", "property": "band gap", "method": {"name": "HSE06, without phonons or spin–orbit coupling", "program": "dft", "known_error": "In our tests HSE06 closed several narrow gaps, of up to 0.3 eV, and an optical one of 0.75 eV. A zero can also be false where the real crystal has a lower symmetry."}, "notes": ["The calculation keeps the crystal's symmetry, so it could miss a gap that needs orbitals or charges to order, or atoms to pair.", "The remaining notes are on the crystal's structure and ground state.", "r²SCAN puts Cu's and Ag's filled d levels too high, so such a compound's gap is typically 0.6 to 1.1 eV too narrow, and can close."], "structure": {"cell": {"a": 6.372, "b": 3.612, "c": 6.865, "beta": 106.72}, "sites": [["Cu", "2e", 0.1241, 0.25, 0.0835], ["Nb", "2e", 0.319, 0.25, 0.5069], ["Se", "2e", 0.5165, 0.25, 0.2224], ["Se", "2e", 0.9847, 0.25, 0.7101]], "relaxed_in": "r²SCAN", "starting_structure": "a calculated one from the Alexandria database"}, "values": {"band_gap_eV": 0.0}, "ground_state": {"method": "r²SCAN", "program": "dft", "energy_above_hull_meV_per_atom": 64, "band_gap_eV": 0.0, "magnetic_order": "none"}, "notes_on_the_results": {"notes": ["The valence and conduction bands overlap, by at least 0.68 eV."]}, "run_times": {"this_property": ["HSE06 single point with band energies (8 atoms, 96 k-points, bands at 11 k-points): 71 s on 16 vCPUs (Intel Xeon).", "HSE06 single point (8 atoms, 96 k-points): 30 s on 16 vCPUs (Intel Xeon).", "Together these used 27 vCPU-minutes."]}}